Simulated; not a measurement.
{"formula": "RbK2TlBr4", "space_group": "P2/m", "property": "band gap", "method": {"name": "HSE06, without phonons or spin–orbit coupling, but for the values that name the coupling", "program": "dft", "known_error": "In our tests on ten halides of Tl or Pb, HSE06 without spin–orbit coupling missed the measured gap by 0.3 eV on average, either way."}, "notes": ["The change that spin–orbit coupling makes to the gap is from HSE06 made self-consistent with it.", "In our tests on five halides of Tl or Pb, HSE06's gap with the coupling was 0.4 to 1.0 eV narrower than the measured one.", "Coordinates of k are in the reciprocal axes of the conventional cell."], "values": {"band_gap_eV": 4.65, "gap_type": "indirect", "valence_top_at": "zone-boundary point k = (0, 0, 0.5)", "conduction_bottom_at": "zone-boundary point k = (0.5, 0, 0)", "least_direct_gap_eV": 4.7, "least_direct_gap_at": "zone-boundary point k = (0.5, 0, 0)", "band_gap_with_spin_orbit_eV": 4.39, "least_direct_gap_with_spin_orbit_eV": 4.44}, "structure": {"cell": {"a": 8.094, "b": 4.677, "c": 8.161, "beta": 109.3}, "sites": [["Rb", "1a", 0, 0, 0], ["K", "1f", 0, 0.5, 0.5], ["K", "1g", 0.5, 0, 0.5], ["Tl", "1e", 0.5, 0.5, 0], ["Br", "2m", 0.2504, 0, 0.7415], ["Br", "2n", 0.2572, 0.5, 0.2607]], "relaxed_in": "r²SCAN+rVV10", "starting_structure": "a calculated one from the Alexandria database"}, "ground_state": {"method": "r²SCAN+rVV10", "program": "dft", "energy_above_hull_meV_per_atom": 11, "band_gap_eV": 4.12, "band_gap_with_spin_orbit_eV": 3.85, "magnetic_order": "none"}, "run_times": {"this_property": ["HSE06 single point with band energies, 2 runs (8 atoms, bands at 1 k-point): 12 s (12 k-points) and 16 s (16 k-points) on 16 vCPUs.", "HSE06+SOC single point with band energies (8 atoms, 12 k-points, bands at 1 k-point): 45 s on 16 vCPUs (Intel Xeon).", "Together these used 19 vCPU-minutes."]}}